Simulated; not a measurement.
{"formula": "HfTaCo2H6", "space_group": "Amm2", "property": "electric field gradients and quadrupole couplings", "method": {"name": "r²SCAN", "program": "dft", "known_error": "In our tests on 74 crystals, none a known magnet or with a U, 83 quadrupole couplings lay typically 10% from the measured ones, but small ones can be far off, and in four salts with nearly degenerate d orbitals Fe's Mössbauer splittings were mostly 1.6 to 3 times too large."}, "notes": ["The gradients are for atoms at rest. Vzz is the tensor's principal value of largest size. A coupling is the size of eQVzz/h, for the isotope's tabulated quadrupole moment Q (Stone, IAEA, INDC(NDS)-0833, 2021). A site's number counts its element's sites in the structure's order.", "Spin–orbit coupling is left out, which can move the gradients at and beside Hf and Ta. In our tests it moved some heavy elements' by next to nothing, and Bi's in Bi₂Se₃ by over half.", "The gradients are those of the magnetic state, whose order, uneven filling of the orbitals or slight distortion can give a site a gradient or an asymmetry that the structure's symmetry forbids. Where it makes a site's atoms differ, the largest is given. An NQR line leaves out the hyperfine field of that order, which would split it.", "Our tests had no ²H.", "The remaining notes are on the crystal's structure and ground state.", "r²SCAN can give a metal moments that are too large, or that the real one lacks, and can choose the wrong order.", "r²SCAN puts the magnetic metals Cr, Fe and Co too low in energy beside many of their compounds, so this crystal's energy above the hull may be too high."], "caution": "Some of these results are doubtful; see the notes after them.", "values": {"sites": {"Hf": {"Vzz_1e21_V_per_m2": 8.89, "asymmetry": 0.95, "isotope": "177Hf", "quadrupole_coupling_size_MHz": 725, "highest_NQR_line_MHz": 140}, "Ta": {"Vzz_1e21_V_per_m2": -3.65, "asymmetry": 0.26, "isotope": "181Ta", "quadrupole_coupling_size_MHz": 280, "highest_NQR_line_MHz": 59.6}, "Co1": {"Vzz_1e21_V_per_m2": -1.39, "asymmetry": 0.55, "Vzz_axis": "at 47° to the line to its nearest atom, an H", "isotope": "59Co", "quadrupole_coupling_size_MHz": 14.1, "highest_NQR_line_MHz": 2.92}, "Co2": {"Vzz_1e21_V_per_m2": 2.47, "asymmetry": 0.49, "Vzz_axis": "towards a neighbouring H", "isotope": "59Co", "quadrupole_coupling_size_MHz": 25.1, "highest_NQR_line_MHz": 5.24}, "H1": {"Vzz_1e21_V_per_m2": 0.51, "asymmetry": 0.13, "isotope": "2H", "quadrupole_coupling_size_MHz": 0.035, "highest_NQR_line_MHz": 0.028}, "H2": {"Vzz_1e21_V_per_m2": 0.5, "asymmetry": 0.01, "isotope": "2H", "quadrupole_coupling_size_MHz": 0.034, "highest_NQR_line_MHz": 0.026}, "H3": {"Vzz_1e21_V_per_m2": -0.25, "asymmetry": 0.75, "isotope": "2H", "quadrupole_coupling_size_MHz": 0.017, "highest_NQR_line_MHz": 0.016}, "H4": {"Vzz_1e21_V_per_m2": 0.23, "asymmetry": 0.25, "isotope": "2H", "quadrupole_coupling_size_MHz": 0.016, "highest_NQR_line_MHz": 0.013}}}, "structure": {"cell": {"a": 4.261, "b": 3.41, "c": 10.08}, "sites": [["Hf", "2a", 0, 0, 0], ["Ta", "2b", 0.5, 0, 0.2677], ["Co", "2a", 0, 0, 0.7073], ["Co", "2b", 0.5, 0, 0.5609], ["H", "2a", 0, 0, 0.2135], ["H", "2b", 0.5, 0, 0.0624], ["H", "4c", 0.2533, 0, 0.437], ["H", "4c", 0.2675, 0, 0.8196]], "relaxed_in": "r²SCAN", "starting_structure": "a calculated one, made by putting other elements into a structure from the Materials Project or the Crystallography Open Database and relaxing it with the learned potential PET-OMat"}, "ground_state": {"method": "r²SCAN", "program": "dft", "energy_above_hull_meV_per_atom": 14, "magnetic_order": "antiferromagnetic"}, "notes_on_the_results": {"notes": ["By Löwdin's projections, Co1's d orbitals hold 7.97 electrons, and dxy + dx²−y² − (dxz + dyz)/2 − dz² is −0.04, with z along the axis of Vzz; Co2's d orbitals hold 7.90 electrons, and dxy + dx²−y² − (dxz + dyz)/2 − dz² is −0.03, with z along the axis of Vzz. These counts move charge from anions to cations, so they compare only between sites with like neighbours, and to about 0.03 electron. A positive imbalance makes Vzz more positive, but uneven p orbitals, which aren't counted, often outweigh it.", "At Hf, Ta, H1, H2, H3 and H4, a coarser mesh of k-points may change the gradient by up to a quarter, or by 0.04 × 10²¹ V/m² where it is small.", "Where the asymmetry is near 1, Vzz's sign and axis say little.", "The remaining notes are on the crystal's structure and ground state.", "In its magnetic order, a distortion strains the crystal by up to 0.2% and shifts atoms by up to 0.04 Å, which is averaged out in the structure that is given."]}, "run_times": {"this_property": ["r²SCAN single point with electric field gradients, 2 runs (20 atoms, spin-polarised): 2.0 min (576 k-points) and 3.3 min (1,260 k-points) on 16 vCPUs (Intel Xeon).", "r²SCAN single point (20 atoms, 640 k-points, spin-polarised): 52 s on 16 vCPUs (AMD EPYC).", "Together these used 98 vCPU-minutes."]}}